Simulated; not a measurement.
{"material": "amorphous Ba₀.₈La₀.₂O₁.₁ on 4H-SiC", "family": "amorphous insulators on GaN and silicon carbide", "design": {"channel": "4H-SiC", "host": "Ba", "guest": "La", "share": 0.2, "nitrogen": 0}, "what": "one periodic stack of amorphous Ba₀.₈La₀.₂O₁.₁ and 4H-SiC(0001), with two interfaces", "formula": "Ba32La8C120H24O56Si120", "method": "Quenched from the melt with the learned potential PET-MAD, and partly relaxed in r²SCAN with the channel's inner planes held. The barriers use this stack's line-up, HSE06 edges for the channel, and dielectric-dependent PBE0 edges for the vibrating glass. The channel is two mirrored halves, whose backs are capped with hydrogen and face each other across a gap.", "check_against_measurements": {"summary": "Barriers for holes were compared with 18 photoemission values from three groups, mostly of simple oxides on GaN. A change of insulator within one group's values was 0.63 eV off, against 1.03 eV for predicting no change, but among the metal oxides alone it was hardly better than predicting no change. Barriers for electrons failed the same check (1.6 eV off, no better than no change), and oxynitrides, the interface's own dipole and the other properties are unchecked.", "properties": {"barrier for holes": {"bar": "missed, with an error in a change of 0.63 eV, where 0.5 was allowed and predicting no change gives 1.03", "least_change_taken_as_resolved": "0.65 eV"}}, "failed": {"barrier for electrons": "an error in a change of 1.63 eV, against a bar of 0.50 and 1.60 for predicting no change"}}, "known_limit": "Against 12 measured cases on GaN and SiC, ten of this method's conduction edges were within about 0.8 eV, as often high as low. MgO's was about 3 eV too low, and that of an oxide of Al and Ti 1.5 eV too high. So a change in the barrier for electrons between insulators was no better than predicting none.", "caveats": ["By our own rule, a cell is partly crystallised if its cations' strongest Bragg peak is over half a perfect crystal's. Glassy ones have 0.15 to 0.4 of it, and some lie between.", "The hybrid's gaps of these glasses can miss those of real films by about 2 eV either way. Silica's is 9.9 eV against a measured 8.9 (Afanas'ev and Stesmans, 2000), and MgO's barriers on GaN are 2.3 eV for holes and 0.1 for electrons, against a measured 1.2 and 2.8 (Supardan and colleagues, 2019)."], "quench_ps": 13.8, "partly_crystallised": false, "strongest_bragg_peak_of_the_cations": 0.251, "barriers_ev": {"electrons": -0.078, "holes": 1.144}, "r2scan_gap_at_one_k_point_ev": 1.098, "largest_force_left_ev_angstrom": 0.514, "structure_from_learned_potential": {"lattice_angstrom": [[9.228, 5.328, 0.0], [-9.228, 5.328, 0.0], [0.0, 0.0, 54.78]], "sites_fractional": [["Si", 0.9998, 0.5032, 0.501], ["Si", 0.1664, 0.8348, 0.5037], ["Si", 0.9931, 0.9936, 0.5017], ["Si", 0.166, 0.3327, 0.492], ["Si", 0.332, 0.6689, 0.5017], ["Si", 0.3352, 0.1721, 0.5027], ["Si", 0.5015, 0.5031, 0.5006], ["Si", 0.6656, 0.8352, 0.492], ["Si", 0.5073, 0.0071, 0.5024], ["Si", 0.6671, 0.3374, 0.5013], ["Si", 0.8351, 0.668, 0.5007], ["Si", 0.8395, 0.17, 0.5003], ["C", 0.1674, 0.6695, 0.4897], ["C", 0.3357, 0.0035, 0.4911], ["C", 0.1635, 0.1629, 0.4895], ["C", 0.3341, 0.5023, 0.4888], ["C", 0.4978, 0.835, 0.4889], ["C", 0.4993, 0.336, 0.4891], ["C", 0.6674, 0.6679, 0.4882], ["C", 0.8337, 0.0015, 0.4878], ["C", 0.6714, 0.171, 0.4894], ["C", 0.8338, 0.5018, 0.4888], ["C", 0.0015, 0.8339, 0.4893], ["C", 0.0012, 0.3374, 0.4877], ["Si", 0.1663, 0.6678, 0.4551], ["Si", 0.3338, 0.0009, 0.4557], ["Si", 0.1665, 0.1645, 0.4541], ["Si", 0.3338, 0.501, 0.4537], ["Si", 0.4982, 0.8341, 0.4538], ["Si", 0.4999, 0.3331, 0.4548], ["Si", 0.6673, 0.6658, 0.4535], ["Si", 0.834, 0.0007, 0.4534], ["Si", 0.6669, 0.1676, 0.4549], ["Si", 0.8337, 0.5006, 0.4546], ["Si", 0.001, 0.833, 0.455], ["Si", 0.9992, 0.3346, 0.4534], ["C", 0.1667, 0.5, 0.4429], ["C", 0.3333, 0.8333, 0.4429], ["C", 0.1667, 1.0, 0.4429], ["C", 0.3333, 0.3333, 0.4429], ["C", 0.5, 0.6667, 0.4429], ["C", 0.5, 0.1667, 0.4429], ["C", 0.6667, 0.5, 0.4429], ["C", 0.8333, 0.8333, 0.4429], ["C", 0.6667, 1.0, 0.4429], ["C", 0.8333, 0.3333, 0.4429], ["C", 0.0, 0.6667, 0.4429], ["C", 0.0, 0.1667, 0.4429], ["Si", 0.1667, 0.5, 0.4083], ["Si", 0.3333, 0.8333, 0.4083], ["Si", 0.1667, 1.0, 0.4083], ["Si", 0.3333, 0.3333, 0.4083], ["Si", 0.5, 0.6667, 0.4083], ["Si", 0.5, 0.1667, 0.4083], ["Si", 0.6667, 0.5, 0.4083], ["Si", 0.8333, 0.8333, 0.4083], ["Si", 0.6667, 1.0, 0.4083], ["Si", 0.8333, 0.3333, 0.4083], ["Si", 0.0, 0.6667, 0.4083], ["Si", 0.0, 0.1667, 0.4083], ["C", 0.1667, 0.6667, 0.3968], ["C", 0.3333, 0.0, 0.3968], ["C", 0.1667, 0.1667, 0.3968], ["C", 0.3333, 0.5, 0.3968], ["C", 0.5, 0.8333, 0.3968], ["C", 0.5, 0.3333, 0.3968], ["C", 0.6667, 0.6667, 0.3968], ["C", 0.8333, 0.0, 0.3968], ["C", 0.6667, 0.1667, 0.3968], ["C", 0.8333, 0.5, 0.3968], ["C", 0.0, 0.8333, 0.3968], ["C", 0.0, 0.3333, 0.3968], ["Si", 0.1667, 0.6667, 0.3624], ["Si", 0.3333, 0.0, 0.3624], ["Si", 0.1667, 0.1667, 0.3624], ["Si", 0.3333, 0.5, 0.3624], ["Si", 0.5, 0.8333, 0.3624], ["Si", 0.5, 0.3333, 0.3624], ["Si", 0.6667, 0.6667, 0.3624], ["Si", 0.8333, 0.0, 0.3624], ["Si", 0.6667, 0.1667, 0.3624], ["Si", 0.8333, 0.5, 0.3624], ["Si", 0.0, 0.8333, 0.3624], ["Si", 0.0, 0.3333, 0.3624], ["C", 1.0, 0.5, 0.351], ["C", 0.1667, 0.8333, 0.351], ["C", 0.0, 0.0, 0.351], ["C", 0.1667, 0.3333, 0.351], ["C", 0.3333, 0.6667, 0.351], ["C", 0.3333, 0.1667, 0.351], ["C", 0.5, 0.5, 0.351], ["C", 0.6667, 0.8333, 0.351], ["C", 0.5, 1.0, 0.351], ["C", 0.6667, 0.3333, 0.351], ["C", 0.8333, 0.6667, 0.351], ["C", 0.8333, 0.1667, 0.351], ["Si", 1.0, 0.5, 0.3164], ["Si", 0.1667, 0.8333, 0.3164], ["Si", 0.0, 0.0, 0.3164], ["Si", 0.1667, 0.3333, 0.3164], ["Si", 0.3333, 0.6667, 0.3164], ["Si", 0.3333, 0.1667, 0.3164], ["Si", 0.5, 0.5, 0.3164], ["Si", 0.6667, 0.8333, 0.3164], ["Si", 0.5, 1.0, 0.3164], ["Si", 0.6667, 0.3333, 0.3164], ["Si", 0.8333, 0.6667, 0.3164], ["Si", 0.8333, 0.1667, 0.3164], ["C", 0.1667, 0.6667, 0.3049], ["C", 0.3333, 0.0, 0.3049], ["C", 0.1667, 0.1667, 0.3049], ["C", 0.3333, 0.5, 0.3049], ["C", 0.5, 0.8333, 0.3049], ["C", 0.5, 0.3333, 0.3049], ["C", 0.6667, 0.6667, 0.3049], ["C", 0.8333, 0.0, 0.3049], ["C", 0.6667, 0.1667, 0.3049], ["C", 0.8333, 0.5, 0.3049], ["C", 0.0, 0.8333, 0.3049], ["C", 0.0, 0.3333, 0.3049], ["H", 0.1667, 0.6667, 0.2854], ["H", 0.3333, 0.0, 0.2854], ["H", 0.1667, 0.1667, 0.2854], ["H", 0.3333, 0.5, 0.2854], ["H", 0.5, 0.8333, 0.2854], ["H", 0.5, 0.3333, 0.2854], ["H", 0.6667, 0.6667, 0.2854], ["H", 0.8333, 0.0, 0.2854], ["H", 0.6667, 0.1667, 0.2854], ["H", 0.8333, 0.5, 0.2854], ["H", 0.0, 0.8333, 0.2854], ["H", 0.0, 0.3333, 0.2854], ["Si", 0.001, 0.4993, 0.9973], ["Si", 0.1678, 0.8317, 0.9983], ["Si", 0.9988, 0.0002, 0.9978], ["Si", 0.166, 0.3312, 0.9985], ["Si", 0.341, 0.6641, 0.9992], ["Si", 0.3351, 0.1665, 0.9986], ["Si", 0.4995, 0.4991, 0.0006], ["Si", 0.6675, 0.8358, 0.0098], ["Si", 0.4976, 0.9967, 0.9993], ["Si", 0.6691, 0.3396, 0.9997], ["Si", 0.8371, 0.6726, 0.9995], ["Si", 0.8246, 0.1641, 0.9981], ["C", 0.1701, 0.6648, 0.0098], ["C", 0.3328, 0.9988, 0.0108], ["C", 0.1662, 0.1648, 0.0104], ["C", 0.3325, 0.497, 0.0117], ["C", 0.4994, 0.8338, 0.0126], ["C", 0.5003, 0.3335, 0.0115], ["C", 0.6677, 0.6674, 0.0123], ["C", 0.8351, 0.0034, 0.0115], ["C", 0.6631, 0.1674, 0.011], ["C", 0.8373, 0.5047, 0.0108], ["C", 0.0023, 0.8363, 0.0108], ["C", 0.9965, 0.3306, 0.0098], ["Si", 0.1666, 0.6656, 0.045], ["Si", 0.333, 0.0002, 0.0454], ["Si", 0.1669, 0.1661, 0.0451], ["Si", 0.332, 0.4985, 0.0458], ["Si", 0.4982, 0.8334, 0.0471], ["Si", 0.4992, 0.3324, 0.0458], ["Si", 0.667, 0.6654, 0.047], ["Si", 0.8356, 0.0025, 0.0466], ["Si", 0.666, 0.1675, 0.0455], ["Si", 0.835, 0.501, 0.0454], ["Si", 0.0015, 0.8343, 0.0453], ["Si", 0.9993, 0.3334, 0.0449], ["C", 0.1667, 0.5, 0.0574], ["C", 0.3333, 0.8333, 0.0574], ["C", 0.1667, 1.0, 0.0574], ["C", 0.3333, 0.3333, 0.0574], ["C", 0.5, 0.6667, 0.0574], ["C", 0.5, 0.1667, 0.0574], ["C", 0.6667, 0.5, 0.0574], ["C", 0.8333, 0.8333, 0.0574], ["C", 0.6667, 1.0, 0.0574], ["C", 0.8333, 0.3333, 0.0574], ["C", 0.0, 0.6667, 0.0574], ["C", 0.0, 0.1667, 0.0574], ["Si", 0.1667, 0.5, 0.0919], ["Si", 0.3333, 0.8333, 0.0919], ["Si", 0.1667, 1.0, 0.0919], ["Si", 0.3333, 0.3333, 0.0919], ["Si", 0.5, 0.6667, 0.0919], ["Si", 0.5, 0.1667, 0.0919], ["Si", 0.6667, 0.5, 0.0919], ["Si", 0.8333, 0.8333, 0.0919], ["Si", 0.6667, 1.0, 0.0919], ["Si", 0.8333, 0.3333, 0.0919], ["Si", 0.0, 0.6667, 0.0919], ["Si", 0.0, 0.1667, 0.0919], ["C", 0.1667, 0.6667, 0.1034], ["C", 0.3333, 0.0, 0.1034], ["C", 0.1667, 0.1667, 0.1034], ["C", 0.3333, 0.5, 0.1034], ["C", 0.5, 0.8333, 0.1034], ["C", 0.5, 0.3333, 0.1034], ["C", 0.6667, 0.6667, 0.1034], ["C", 0.8333, 0.0, 0.1034], ["C", 0.6667, 0.1667, 0.1034], ["C", 0.8333, 0.5, 0.1034], ["C", 0.0, 0.8333, 0.1034], ["C", 0.0, 0.3333, 0.1034], ["Si", 0.1667, 0.6667, 0.1379], ["Si", 0.3333, 0.0, 0.1379], ["Si", 0.1667, 0.1667, 0.1379], ["Si", 0.3333, 0.5, 0.1379], ["Si", 0.5, 0.8333, 0.1379], ["Si", 0.5, 0.3333, 0.1379], ["Si", 0.6667, 0.6667, 0.1379], ["Si", 0.8333, 0.0, 0.1379], ["Si", 0.6667, 0.1667, 0.1379], ["Si", 0.8333, 0.5, 0.1379], ["Si", 0.0, 0.8333, 0.1379], ["Si", 0.0, 0.3333, 0.1379], ["C", 1.0, 0.5, 0.1493], ["C", 0.1667, 0.8333, 0.1493], ["C", 0.0, 0.0, 0.1493], ["C", 0.1667, 0.3333, 0.1493], ["C", 0.3333, 0.6667, 0.1493], ["C", 0.3333, 0.1667, 0.1493], ["C", 0.5, 0.5, 0.1493], ["C", 0.6667, 0.8333, 0.1493], ["C", 0.5, 1.0, 0.1493], ["C", 0.6667, 0.3333, 0.1493], ["C", 0.8333, 0.6667, 0.1493], ["C", 0.8333, 0.1667, 0.1493], ["Si", 1.0, 0.5, 0.1839], ["Si", 0.1667, 0.8333, 0.1839], ["Si", 0.0, 0.0, 0.1839], ["Si", 0.1667, 0.3333, 0.1839], ["Si", 0.3333, 0.6667, 0.1839], ["Si", 0.3333, 0.1667, 0.1839], ["Si", 0.5, 0.5, 0.1839], ["Si", 0.6667, 0.8333, 0.1839], ["Si", 0.5, 1.0, 0.1839], ["Si", 0.6667, 0.3333, 0.1839], ["Si", 0.8333, 0.6667, 0.1839], ["Si", 0.8333, 0.1667, 0.1839], ["C", 0.1667, 0.6667, 0.1954], ["C", 0.3333, 0.0, 0.1954], ["C", 0.1667, 0.1667, 0.1954], ["C", 0.3333, 0.5, 0.1954], ["C", 0.5, 0.8333, 0.1954], ["C", 0.5, 0.3333, 0.1954], ["C", 0.6667, 0.6667, 0.1954], ["C", 0.8333, 0.0, 0.1954], ["C", 0.6667, 0.1667, 0.1954], ["C", 0.8333, 0.5, 0.1954], ["C", 0.0, 0.8333, 0.1954], ["C", 0.0, 0.3333, 0.1954], ["H", 0.1667, 0.6667, 0.2149], ["H", 0.3333, 0.0, 0.2149], ["H", 0.1667, 0.1667, 0.2149], ["H", 0.3333, 0.5, 0.2149], ["H", 0.5, 0.8333, 0.2149], ["H", 0.5, 0.3333, 0.2149], ["H", 0.6667, 0.6667, 0.2149], ["H", 0.8333, 0.0, 0.2149], ["H", 0.6667, 0.1667, 0.2149], ["H", 0.8333, 0.5, 0.2149], ["H", 0.0, 0.8333, 0.2149], ["H", 0.0, 0.3333, 0.2149], ["O", 0.007, 0.4993, 0.7603], ["O", 0.5873, 0.1262, 0.6608], ["Ba", 0.4481, 0.6165, 0.6704], ["O", 0.7992, 0.1424, 0.9691], ["O", 0.2235, 0.2166, 0.7602], ["Ba", 0.2114, 0.4601, 0.6116], ["O", 0.3822, 0.6743, 0.9706], ["O", 0.1632, 0.0175, 0.6748], ["O", 0.4585, 0.4792, 0.804], ["Ba", 0.0042, 0.4752, 0.6682], ["Ba", 0.5794, 0.3742, 0.8897], ["O", 0.4693, 0.4051, 0.6459], ["La", 0.9611, 0.6706, 0.7354], ["O", 0.3272, 0.1903, 0.532], ["O", 0.8265, 0.6863, 0.9701], ["O", 0.5058, 0.5236, 0.5297], ["Ba", 0.5681, 0.336, 0.6833], ["O", 0.9623, 0.8852, 0.8069], ["Ba", 0.7174, 0.8053, 0.5526], ["O", 0.8769, 0.1762, 0.5285], ["O", 0.6754, 0.3547, 0.97], ["La", 0.9309, 0.6082, 0.5621], ["O", 0.346, 0.171, 0.9687], ["O", 0.7088, 0.4232, 0.5832], ["Ba", 0.166, 0.4101, 0.5507], ["O", 0.527, 0.8368, 0.7004], ["O", 0.1251, 0.6085, 0.5839], ["La", 0.5047, 0.3772, 0.5604], ["Ba", 0.14, 0.9764, 0.9384], ["O", 0.5581, 0.2224, 0.7725], ["O", 0.5287, 0.0051, 0.5314], ["O", 0.2279, 0.4445, 0.9195], ["La", 0.2043, 0.1423, 0.7134], ["O", 0.7397, 0.3256, 0.9174], ["Ba", 0.7445, 0.0384, 0.6757], ["O", 0.3971, 0.196, 0.9167], ["O", 0.9697, 0.9801, 0.5303], ["O", 0.9958, 0.4907, 0.5303], ["Ba", 0.9003, 0.7864, 0.6786], ["Ba", 0.4078, 0.9676, 0.7513], ["O", 0.9679, 0.9229, 0.7248], ["Ba", 0.6518, 0.7642, 0.9523], ["Ba", 0.8058, 0.2503, 0.7747], ["O", 0.241, 0.6446, 0.6481], ["Ba", 0.5453, 0.4273, 0.7479], ["O", 0.1527, 0.657, 0.8322], ["O", 0.6312, 0.006, 0.5904], ["O", 0.0034, 0.2449, 0.6449], ["O", 0.7452, 0.5525, 0.7116], ["Ba", 0.6877, 0.5955, 0.6192], ["O", 0.433, 0.505, 0.5827], ["Ba", 0.2329, 0.5398, 0.7318], ["O", 0.794, 0.012, 0.767], ["La", 0.556, 0.1666, 0.9448], ["O", 0.7256, 0.8257, 0.6512], ["Ba", 0.1277, 0.7665, 0.6211], ["La", 0.0112, 0.9926, 0.7684], ["O", 0.8203, 0.6651, 0.5299], ["O", 0.0361, 0.7087, 0.9112], ["La", 0.8386, 0.5514, 0.9383], ["La", 0.365, 0.3817, 0.9405], ["Ba", 0.2235, 0.6636, 0.9383], ["O", 0.3396, 0.3949, 0.7057], ["O", 0.6287, 0.5536, 0.9213], ["Ba", 0.6833, 0.7447, 0.7994], ["O", 0.9974, 0.4977, 0.9671], ["O", 0.7741, 0.6648, 0.7651], ["O", 0.1721, 0.3327, 0.969], ["O", 0.5178, 0.5156, 0.9715], ["O", 0.165, 0.8269, 0.9688], ["Ba", 0.9717, 0.2777, 0.937], ["O", 0.4008, 0.1185, 0.7154], ["Ba", 0.2223, 0.1809, 0.6396], ["Ba", 0.1321, 0.0294, 0.5669], ["O", 0.2955, 0.0334, 0.6053], ["O", 0.1594, 0.8286, 0.5332], ["O", 0.1472, 0.8619, 0.7626], ["O", 0.4917, 0.9753, 0.9701], ["Ba", 0.1241, 0.7646, 0.8673], ["O", 0.341, 0.6676, 0.5307], ["O", 0.0684, 0.2176, 0.5859], ["O", 0.4245, 0.697, 0.7631], ["Ba", 0.3677, 0.8411, 0.565], ["O", 0.1187, 0.6626, 0.7061], ["O", 0.661, 0.3427, 0.5305], ["Ba", 0.0122, 0.6849, 0.7975], ["Ba", 0.3345, 0.8995, 0.6827], ["Ba", 0.3671, 0.2258, 0.7992], ["O", 0.9, 0.6105, 0.6464], ["Ba", 0.6696, 0.811, 0.7356], ["O", 0.9796, 0.9982, 0.9684], ["Ba", 0.2748, 0.5524, 0.7988], ["Ba", 0.854, 0.038, 0.6133], ["O", 0.8937, 0.7855, 0.5829], ["Ba", 0.5568, 0.1641, 0.6171], ["Ba", 0.7439, 0.2104, 0.56]]}, "structure_after_r2scan": {"lattice_angstrom": [[9.228, 5.328, 0.0], [-9.228, 5.328, 0.0], [0.0, 0.0, 54.78]], "sites_fractional": [["Si", 0.9992, 0.502, 0.5006], ["Si", 0.1654, 0.8322, 0.5033], ["Si", 0.9916, 0.9921, 0.502], ["Si", 0.1657, 0.3309, 0.4918], ["Si", 0.33, 0.664, 0.5016], ["Si", 0.3326, 0.1675, 0.5024], ["Si", 0.4989, 0.4984, 0.5007], ["Si", 0.6652, 0.8342, 0.4927], ["Si", 0.5037, 0.0027, 0.5021], ["Si", 0.6666, 0.3352, 0.5016], ["Si", 0.8343, 0.6666, 0.5013], ["Si", 0.8387, 0.1691, 0.5005], ["C", 0.167, 0.6677, 0.4895], ["C", 0.334, 0.0008, 0.4908], ["C", 0.1626, 0.1613, 0.4894], ["C", 0.3336, 0.4999, 0.4885], ["C", 0.4964, 0.832, 0.489], ["C", 0.4985, 0.3327, 0.4893], ["C", 0.6659, 0.6661, 0.4888], ["C", 0.8327, 0.0006, 0.488], ["C", 0.6696, 0.1686, 0.4897], ["C", 0.8324, 0.5003, 0.489], ["C", 0.0001, 0.8324, 0.4895], ["C", 0.0008, 0.3359, 0.4877], ["Si", 0.1663, 0.6674, 0.4551], ["Si", 0.3338, 0.0005, 0.4556], ["Si", 0.1662, 0.1642, 0.454], ["Si", 0.3337, 0.5005, 0.4536], ["Si", 0.4983, 0.8335, 0.454], ["Si", 0.4998, 0.3323, 0.4549], ["Si", 0.6672, 0.6658, 0.4538], ["Si", 0.8335, 0.0003, 0.4536], ["Si", 0.6667, 0.1672, 0.4551], ["Si", 0.8336, 0.5005, 0.4548], ["Si", 0.0005, 0.8325, 0.4552], ["Si", 0.9992, 0.3344, 0.4534], ["C", 0.1667, 0.5, 0.4429], ["C", 0.3333, 0.8333, 0.4429], ["C", 0.1667, 1.0, 0.4429], ["C", 0.3333, 0.3333, 0.4429], ["C", 0.5, 0.6667, 0.4429], ["C", 0.5, 0.1667, 0.4429], ["C", 0.6667, 0.5, 0.4429], ["C", 0.8333, 0.8333, 0.4429], ["C", 0.6667, 1.0, 0.4429], ["C", 0.8333, 0.3333, 0.4429], ["C", 0.0, 0.6667, 0.4429], ["C", 0.0, 0.1667, 0.4429], ["Si", 0.1667, 0.5, 0.4083], ["Si", 0.3333, 0.8333, 0.4083], ["Si", 0.1667, 1.0, 0.4083], ["Si", 0.3333, 0.3333, 0.4083], ["Si", 0.5, 0.6667, 0.4083], ["Si", 0.5, 0.1667, 0.4083], ["Si", 0.6667, 0.5, 0.4083], ["Si", 0.8333, 0.8333, 0.4083], ["Si", 0.6667, 1.0, 0.4083], ["Si", 0.8333, 0.3333, 0.4083], ["Si", 0.0, 0.6667, 0.4083], ["Si", 0.0, 0.1667, 0.4083], ["C", 0.1667, 0.6667, 0.3968], ["C", 0.3333, 0.0, 0.3968], ["C", 0.1667, 0.1667, 0.3968], ["C", 0.3333, 0.5, 0.3968], ["C", 0.5, 0.8333, 0.3968], ["C", 0.5, 0.3333, 0.3968], ["C", 0.6667, 0.6667, 0.3968], ["C", 0.8333, 0.0, 0.3968], ["C", 0.6667, 0.1667, 0.3968], ["C", 0.8333, 0.5, 0.3968], ["C", 0.0, 0.8333, 0.3968], ["C", 0.0, 0.3333, 0.3968], ["Si", 0.1667, 0.6667, 0.3624], ["Si", 0.3333, 0.0, 0.3624], ["Si", 0.1667, 0.1667, 0.3624], ["Si", 0.3333, 0.5, 0.3624], ["Si", 0.5, 0.8333, 0.3624], ["Si", 0.5, 0.3333, 0.3624], ["Si", 0.6667, 0.6667, 0.3624], ["Si", 0.8333, 0.0, 0.3624], ["Si", 0.6667, 0.1667, 0.3624], ["Si", 0.8333, 0.5, 0.3624], ["Si", 0.0, 0.8333, 0.3624], ["Si", 0.0, 0.3333, 0.3624], ["C", 1.0, 0.5, 0.351], ["C", 0.1667, 0.8333, 0.351], ["C", 0.0, 0.0, 0.351], ["C", 0.1667, 0.3333, 0.351], ["C", 0.3333, 0.6667, 0.351], ["C", 0.3333, 0.1667, 0.351], ["C", 0.5, 0.5, 0.351], ["C", 0.6667, 0.8333, 0.351], ["C", 0.5, 1.0, 0.351], ["C", 0.6667, 0.3333, 0.351], ["C", 0.8333, 0.6667, 0.351], ["C", 0.8333, 0.1667, 0.351], ["Si", 1.0, 0.5, 0.3164], ["Si", 0.1667, 0.8333, 0.3164], ["Si", 0.0, 0.0, 0.3164], ["Si", 0.1667, 0.3333, 0.3164], ["Si", 0.3333, 0.6667, 0.3164], ["Si", 0.3333, 0.1667, 0.3164], ["Si", 0.5, 0.5, 0.3164], ["Si", 0.6667, 0.8333, 0.3164], ["Si", 0.5, 1.0, 0.3164], ["Si", 0.6667, 0.3333, 0.3164], ["Si", 0.8333, 0.6667, 0.3164], ["Si", 0.8333, 0.1667, 0.3164], ["C", 0.1667, 0.6667, 0.3049], ["C", 0.3333, 0.0, 0.3049], ["C", 0.1667, 0.1667, 0.3049], ["C", 0.3333, 0.5, 0.3049], ["C", 0.5, 0.8333, 0.3049], ["C", 0.5, 0.3333, 0.3049], ["C", 0.6667, 0.6667, 0.3049], ["C", 0.8333, 0.0, 0.3049], ["C", 0.6667, 0.1667, 0.3049], ["C", 0.8333, 0.5, 0.3049], ["C", 0.0, 0.8333, 0.3049], ["C", 0.0, 0.3333, 0.3049], ["H", 0.1667, 0.6667, 0.2854], ["H", 0.3333, 0.0, 0.2854], ["H", 0.1667, 0.1667, 0.2854], ["H", 0.3333, 0.5, 0.2854], ["H", 0.5, 0.8333, 0.2854], ["H", 0.5, 0.3333, 0.2854], ["H", 0.6667, 0.6667, 0.2854], ["H", 0.8333, 0.0, 0.2854], ["H", 0.6667, 0.1667, 0.2854], ["H", 0.8333, 0.5, 0.2854], ["H", 0.0, 0.8333, 0.2854], ["H", 0.0, 0.3333, 0.2854], ["Si", 0.0018, 0.5018, 0.9976], ["Si", 0.1667, 0.8348, 0.999], ["Si", 0.9972, 0.9994, 0.9986], ["Si", 0.1656, 0.3309, 0.9987], ["Si", 0.3407, 0.663, 0.9995], ["Si", 0.3349, 0.1679, 0.9989], ["Si", 0.4997, 0.499, 0.0007], ["Si", 0.6673, 0.8362, 0.0098], ["Si", 0.4968, 0.9971, 0.9991], ["Si", 0.6692, 0.3389, 1.0], ["Si", 0.8366, 0.6724, 0.0002], ["Si", 0.8251, 0.1638, 0.9982], ["C", 0.1708, 0.667, 0.0098], ["C", 0.3332, 0.0003, 0.0109], ["C", 0.1658, 0.1651, 0.0105], ["C", 0.3319, 0.496, 0.0118], ["C", 0.499, 0.834, 0.0124], ["C", 0.5009, 0.3339, 0.0116], ["C", 0.6671, 0.6677, 0.0125], ["C", 0.8344, 0.0034, 0.0119], ["C", 0.6631, 0.1668, 0.0108], ["C", 0.837, 0.5044, 0.0109], ["C", 0.0014, 0.8361, 0.0115], ["C", 0.9972, 0.3319, 0.0096], ["Si", 0.1669, 0.6658, 0.0449], ["Si", 0.3333, 0.0006, 0.0454], ["Si", 0.1669, 0.166, 0.0451], ["Si", 0.3318, 0.4981, 0.0458], ["Si", 0.4983, 0.8335, 0.047], ["Si", 0.4992, 0.3324, 0.0457], ["Si", 0.6667, 0.6656, 0.0471], ["Si", 0.8351, 0.0021, 0.0468], ["Si", 0.6658, 0.1672, 0.0454], ["Si", 0.835, 0.5009, 0.0455], ["Si", 0.0012, 0.8341, 0.0456], ["Si", 0.9992, 0.3334, 0.0448], ["C", 0.1667, 0.5, 0.0574], ["C", 0.3333, 0.8333, 0.0574], ["C", 0.1667, 1.0, 0.0574], ["C", 0.3333, 0.3333, 0.0574], ["C", 0.5, 0.6667, 0.0574], ["C", 0.5, 0.1667, 0.0574], ["C", 0.6667, 0.5, 0.0574], ["C", 0.8333, 0.8333, 0.0574], ["C", 0.6667, 1.0, 0.0574], ["C", 0.8333, 0.3333, 0.0574], ["C", 0.0, 0.6667, 0.0574], ["C", 0.0, 0.1667, 0.0574], ["Si", 0.1667, 0.5, 0.0919], ["Si", 0.3333, 0.8333, 0.0919], ["Si", 0.1667, 1.0, 0.0919], ["Si", 0.3333, 0.3333, 0.0919], ["Si", 0.5, 0.6667, 0.0919], ["Si", 0.5, 0.1667, 0.0919], ["Si", 0.6667, 0.5, 0.0919], ["Si", 0.8333, 0.8333, 0.0919], ["Si", 0.6667, 1.0, 0.0919], ["Si", 0.8333, 0.3333, 0.0919], ["Si", 0.0, 0.6667, 0.0919], ["Si", 0.0, 0.1667, 0.0919], ["C", 0.1667, 0.6667, 0.1034], ["C", 0.3333, 0.0, 0.1034], ["C", 0.1667, 0.1667, 0.1034], ["C", 0.3333, 0.5, 0.1034], ["C", 0.5, 0.8333, 0.1034], ["C", 0.5, 0.3333, 0.1034], ["C", 0.6667, 0.6667, 0.1034], ["C", 0.8333, 0.0, 0.1034], ["C", 0.6667, 0.1667, 0.1034], ["C", 0.8333, 0.5, 0.1034], ["C", 0.0, 0.8333, 0.1034], ["C", 0.0, 0.3333, 0.1034], ["Si", 0.1667, 0.6667, 0.1379], ["Si", 0.3333, 0.0, 0.1379], ["Si", 0.1667, 0.1667, 0.1379], ["Si", 0.3333, 0.5, 0.1379], ["Si", 0.5, 0.8333, 0.1379], ["Si", 0.5, 0.3333, 0.1379], ["Si", 0.6667, 0.6667, 0.1379], ["Si", 0.8333, 0.0, 0.1379], ["Si", 0.6667, 0.1667, 0.1379], ["Si", 0.8333, 0.5, 0.1379], ["Si", 0.0, 0.8333, 0.1379], ["Si", 0.0, 0.3333, 0.1379], ["C", 1.0, 0.5, 0.1493], ["C", 0.1667, 0.8333, 0.1493], ["C", 0.0, 0.0, 0.1493], ["C", 0.1667, 0.3333, 0.1493], ["C", 0.3333, 0.6667, 0.1493], ["C", 0.3333, 0.1667, 0.1493], ["C", 0.5, 0.5, 0.1493], ["C", 0.6667, 0.8333, 0.1493], ["C", 0.5, 1.0, 0.1493], ["C", 0.6667, 0.3333, 0.1493], ["C", 0.8333, 0.6667, 0.1493], ["C", 0.8333, 0.1667, 0.1493], ["Si", 1.0, 0.5, 0.1839], ["Si", 0.1667, 0.8333, 0.1839], ["Si", 0.0, 0.0, 0.1839], ["Si", 0.1667, 0.3333, 0.1839], ["Si", 0.3333, 0.6667, 0.1839], ["Si", 0.3333, 0.1667, 0.1839], ["Si", 0.5, 0.5, 0.1839], ["Si", 0.6667, 0.8333, 0.1839], ["Si", 0.5, 1.0, 0.1839], ["Si", 0.6667, 0.3333, 0.1839], ["Si", 0.8333, 0.6667, 0.1839], ["Si", 0.8333, 0.1667, 0.1839], ["C", 0.1667, 0.6667, 0.1954], ["C", 0.3333, 0.0, 0.1954], ["C", 0.1667, 0.1667, 0.1954], ["C", 0.3333, 0.5, 0.1954], ["C", 0.5, 0.8333, 0.1954], ["C", 0.5, 0.3333, 0.1954], ["C", 0.6667, 0.6667, 0.1954], ["C", 0.8333, 0.0, 0.1954], ["C", 0.6667, 0.1667, 0.1954], ["C", 0.8333, 0.5, 0.1954], ["C", 0.0, 0.8333, 0.1954], ["C", 0.0, 0.3333, 0.1954], ["H", 0.1667, 0.6667, 0.2149], ["H", 0.3333, 0.0, 0.2149], ["H", 0.1667, 0.1667, 0.2149], ["H", 0.3333, 0.5, 0.2149], ["H", 0.5, 0.8333, 0.2149], ["H", 0.5, 0.3333, 0.2149], ["H", 0.6667, 0.6667, 0.2149], ["H", 0.8333, 0.0, 0.2149], ["H", 0.6667, 0.1667, 0.2149], ["H", 0.8333, 0.5, 0.2149], ["H", 0.0, 0.8333, 0.2149], ["H", 0.0, 0.3333, 0.2149], ["O", 0.9844, 0.4527, 0.762], ["O", 0.5629, 0.0786, 0.6617], ["Ba", 0.4362, 0.5728, 0.6699], ["O", 0.8015, 0.1414, 0.9691], ["O", 0.2026, 0.1418, 0.7597], ["Ba", 0.2611, 0.4664, 0.6085], ["O", 0.3818, 0.6685, 0.9709], ["O", 0.1495, 0.9803, 0.6745], ["O", 0.3972, 0.4496, 0.8024], ["Ba", 0.9917, 0.4262, 0.6668], ["Ba", 0.5778, 0.3898, 0.8902], ["O", 0.4431, 0.3602, 0.6438], ["La", 0.9301, 0.6148, 0.7368], ["O", 0.321, 0.1785, 0.5318], ["O", 0.8264, 0.687, 0.9709], ["O", 0.4985, 0.5097, 0.5299], ["Ba", 0.541, 0.287, 0.6827], ["O", 0.8964, 0.8427, 0.8065], ["Ba", 0.6746, 0.7581, 0.5559], ["O", 0.8769, 0.1809, 0.5288], ["O", 0.6782, 0.3523, 0.9701], ["La", 0.9107, 0.5777, 0.5619], ["O", 0.3459, 0.1748, 0.9689], ["O", 0.695, 0.3863, 0.5833], ["Ba", 0.1406, 0.3807, 0.5494], ["O", 0.4849, 0.7693, 0.7011], ["O", 0.1171, 0.5755, 0.5823], ["La", 0.4965, 0.3567, 0.56], ["Ba", 0.131, 0.9859, 0.9392], ["O", 0.5284, 0.1839, 0.7769], ["O", 0.5176, 0.9943, 0.5313], ["O", 0.2294, 0.4816, 0.9191], ["La", 0.1807, 0.1005, 0.7129], ["O", 0.7293, 0.3291, 0.917], ["Ba", 0.7269, 0.9919, 0.6758], ["O", 0.3902, 0.215, 0.9169], ["O", 0.9683, 0.9828, 0.5306], ["O", 0.9952, 0.4884, 0.5299], ["Ba", 0.8919, 0.7408, 0.6791], ["Ba", 0.3597, 0.9319, 0.7557], ["O", 0.9449, 0.8724, 0.7244], ["Ba", 0.6628, 0.7763, 0.954], ["Ba", 0.7748, 0.205, 0.7736], ["O", 0.2301, 0.5967, 0.6474], ["Ba", 0.5144, 0.3731, 0.7464], ["O", 0.0999, 0.6123, 0.8322], ["O", 0.626, 0.9651, 0.59], ["O", 0.9505, 0.1645, 0.6485], ["O", 0.7193, 0.4928, 0.7121], ["Ba", 0.6825, 0.5573, 0.6194], ["O", 0.493, 0.535, 0.5827], ["Ba", 0.2363, 0.5316, 0.7296], ["O", 0.7691, 0.9772, 0.7637], ["La", 0.5418, 0.1715, 0.945], ["O", 0.7113, 0.7808, 0.6513], ["Ba", 0.1142, 0.7237, 0.6205], ["La", 0.9727, 0.937, 0.768], ["O", 0.8188, 0.6614, 0.5306], ["O", 0.0297, 0.7141, 0.9129], ["La", 0.8345, 0.5531, 0.9392], ["La", 0.3629, 0.4051, 0.9405], ["Ba", 0.2411, 0.7045, 0.9409], ["O", 0.3228, 0.3587, 0.7075], ["O", 0.629, 0.5683, 0.9219], ["Ba", 0.6151, 0.7074, 0.7957], ["O", 0.0019, 0.5068, 0.9674], ["O", 0.7328, 0.6208, 0.7646], ["O", 0.1712, 0.3312, 0.969], ["O", 0.5207, 0.5156, 0.9716], ["O", 0.1611, 0.8374, 0.9695], ["Ba", 0.9729, 0.2977, 0.9384], ["O", 0.3789, 0.0796, 0.7162], ["Ba", 0.1957, 0.1405, 0.6375], ["Ba", 0.1208, 0.9994, 0.566], ["O", 0.2853, 0.989, 0.6042], ["O", 0.1602, 0.8259, 0.5328], ["O", 0.0918, 0.7905, 0.7679], ["O", 0.488, 0.9761, 0.9695], ["Ba", 0.1294, 0.6906, 0.8729], ["O", 0.336, 0.6525, 0.5307], ["O", 0.1204, 0.2211, 0.5878], ["O", 0.4022, 0.6956, 0.7643], ["Ba", 0.347, 0.8201, 0.5638], ["O", 0.0907, 0.6237, 0.7062], ["O", 0.6623, 0.3391, 0.5311], ["Ba", 0.9281, 0.6321, 0.8017], ["Ba", 0.3162, 0.8606, 0.6833], ["Ba", 0.3298, 0.2014, 0.8002], ["O", 0.8935, 0.568, 0.6467], ["Ba", 0.6482, 0.7702, 0.7339], ["O", 0.9722, 0.9942, 0.9694], ["Ba", 0.2112, 0.5335, 0.7957], ["Ba", 0.8365, 0.9827, 0.6142], ["O", 0.887, 0.7544, 0.5854], ["Ba", 0.5419, 0.1187, 0.6177], ["Ba", 0.718, 0.175, 0.5599]]}, "definitions": "The barrier for holes is the channel's valence edge less the insulator's, and that for electrons is the insulator's conduction edge less the channel's. By our own rule, the glass's valence edge passes over one filled level for every 20 anions, which in oxides usually puts it 0.2 to 0.7 eV under the highest, and with nitrogen can put it further. Its conduction edge passes over up to as many empty levels that are spread over fewer than ten atoms.", "run_times": ["r²SCAN and HSE06 on the channel's crystal (8 atoms): 8 s on 16 vCPUs (Intel Xeon).", "melt, quench and vibrations of the glass with PET-MAD, 6 runs (84 atoms): 1,101 to 1,841 s each on 4 vCPUs (AMD EPYC).", "r²SCAN relaxation of the glass in the DFT code, 6 runs (84 atoms): 346 to 811 s each on 16 vCPUs (AMD EPYC, Intel Xeon).", "levels of the glass in the DFT code, once with HSE06 and twice with dielectric-dependent PBE0, 6 runs (84 atoms): 245 to 793 s each on 16 vCPUs (AMD EPYC, Intel Xeon).", "melt and quench of the insulator on the channel with PET-MAD, 10 runs (264 atoms): 775 to 1,111 s each on 16 vCPUs (AMD EPYC).", "r²SCAN relaxation of the stack in the DFT code, 10 runs (360 atoms): 279 to 1,041 s each on 16 vCPUs (Intel Xeon)."]}